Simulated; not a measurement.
{"formula": "V3WAl", "space_group": "P-1", "property": "electric field gradients and quadrupole couplings", "method": {"name": "r²SCAN", "program": "dft", "known_error": "In our tests on 74 crystals, 83 quadrupole couplings of various elements lay typically 10% from the measured ones, and within 25% four times in five, though small ones can be far off."}, "notes": ["The gradients are for atoms at rest. Vzz is the tensor's principal value of largest size. A coupling is the size of eQVzz/h, for the isotope's tabulated quadrupole moment Q (Stone, IAEA, INDC(NDS)-0833, 2021). A site's number counts its element's sites in the structure's order.", "Spin–orbit coupling is left out, which can move the gradients at and beside W. In our tests it moved some heavy elements' by next to nothing, and Bi's in Bi₂Se₃ by over half.", "We haven't compared a gradient at W1 and W2 with measurement, so the known error doesn't cover it."], "values": {"sites": {"V1": {"Vzz_1e21_V_per_m2": -2.61, "asymmetry": 0.56, "isotope": "51V", "quadrupole_coupling_size_MHz": 3.28, "highest_NQR_line_MHz": 0.679}, "V2": {"Vzz_1e21_V_per_m2": 2.29, "asymmetry": 0.5, "isotope": "51V", "quadrupole_coupling_size_MHz": 2.88, "highest_NQR_line_MHz": 0.601}, "V3": {"Vzz_1e21_V_per_m2": 4.35, "asymmetry": 0.37, "isotope": "51V", "quadrupole_coupling_size_MHz": 5.47, "highest_NQR_line_MHz": 1.16}, "V4": {"Vzz_1e21_V_per_m2": -1.94, "asymmetry": 0.3, "isotope": "51V", "quadrupole_coupling_size_MHz": 2.44, "highest_NQR_line_MHz": 0.519}, "V5": {"Vzz_1e21_V_per_m2": 2.65, "asymmetry": 0.74, "isotope": "51V", "quadrupole_coupling_size_MHz": 3.34, "highest_NQR_line_MHz": 0.673}, "V6": {"Vzz_1e21_V_per_m2": 2.0, "asymmetry": 0.42, "isotope": "51V", "quadrupole_coupling_size_MHz": 2.51, "highest_NQR_line_MHz": 0.528}, "W1": {"Vzz_1e21_V_per_m2": 10.7, "asymmetry": 0.65}, "W2": {"Vzz_1e21_V_per_m2": -13.0, "asymmetry": 0.69}, "Al1": {"Vzz_1e21_V_per_m2": -1.82, "asymmetry": 0.26, "Vzz_axis": "along its bonds to V and W", "isotope": "27Al", "quadrupole_coupling_size_MHz": 6.44, "highest_NQR_line_MHz": 1.91}, "Al2": {"Vzz_1e21_V_per_m2": -1.09, "asymmetry": 0.74, "Vzz_axis": "at 76° to its shortest bond (to V)", "isotope": "27Al", "quadrupole_coupling_size_MHz": 3.85, "highest_NQR_line_MHz": 1.06}}}, "structure": {"cell": {"a": 5.055, "b": 7.416, "c": 7.992, "alpha": 82.01, "beta": 80.25, "gamma": 75.02}, "sites": [["V", "2i", 0.0071, 0.0456, 0.1687], ["V", "2i", 0.1071, 0.2554, 0.8754], ["V", "2i", 0.2304, 0.4609, 0.5723], ["V", "2i", 0.3387, 0.6347, 0.2775], ["V", "2i", 0.3862, 0.7485, 0.6202], ["V", "2i", 0.4227, 0.8501, 0.9841], ["W", "2i", 0.179, 0.3376, 0.2268], ["W", "2i", 0.2738, 0.5537, 0.9223], ["Al", "2i", 0.0757, 0.1538, 0.5321], ["Al", "2i", 0.4745, 0.9483, 0.3067]], "relaxed_in": "r²SCAN", "starting_structure": "a calculated one from the Alexandria database"}, "ground_state": {"method": "r²SCAN", "program": "dft", "energy_above_hull_meV_per_atom": 108, "magnetic_order": "none"}, "notes_on_the_results": {"notes": ["By Löwdin's projections, Al1's p orbital along the axis of Vzz holds 0.95 electrons, and the two across it 0.82 each on average; Al2's p orbital along the axis of Vzz holds 0.95 electrons, and the two across it 0.84 each on average. These counts move charge from anions to cations, so they compare only between sites with like neighbours, and to about 0.03 electron. In our tests an imbalance of under 0.2 electron followed the gradient poorly.", "At V1, V2, V3, V4, V5, V6, W1 and W2, a coarser mesh of k-points may change the gradient by up to a quarter, or by 0.04 × 10²¹ V/m² where it is small."]}, "run_times": {"this_property": ["r²SCAN single point with electric field gradients, 2 runs (20 atoms): 58 s (336 k-points) and 3.1 min (728 k-points) on 16 vCPUs (Intel Xeon).", "r²SCAN single point (20 atoms, 336 k-points): 93 s on 16 vCPUs (Intel Xeon).", "Together these used 90 vCPU-minutes."]}}